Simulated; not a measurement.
{"formula": "MnIn4SnS8", "space_group": "R3m", "property": "plasma frequency and Fermi velocity", "method": {"name": "r²SCAN", "program": "The DFT code and BoltzTraP2 26.3.1", "known_error": "In our tests on 28 metals, its plasma frequencies missed the measured ones by 13% in the median and were mostly too high, most of all in the magnets Fe and FeSn, at 1.7 and 2.6 times the measured."}, "notes": ["BoltzTraP2 interpolated the bands from 85 irreducible k-points. The sums over the Fermi surface are at 300 K, without spin–orbit coupling. The plasma frequency is Drude's, unscreened. All electrons are taken to have one mean free path λ, which isn't calculated. Correlations that make electrons heavier are left out.", "These are the figures of the magnetic order that is given, and can change much with that order.", "The remaining notes are on the crystal's structure and ground state.", "Without a U, r²SCAN can turn an insulating sulfide or selenide with moments into a metal, as r²SCAN did GaV₄S₈ in our tests, though most such metals had no gap in HSE06 either.", "r²SCAN can give a metal moments that are too large, or that the real one lacks, and can choose the wrong order."], "caution": "The crystal's structure or ground state is in some doubt; see the notes after the results.", "structure": {"cell": {"a": 7.693, "c": 18.889}, "sites": [["Mn", "3a", 0, 0, 0], ["In", "3a", 0, 0, 0.3669], ["In", "9b", 0.1572, 0.8428, 0.8292], ["Sn", "3a", 0, 0, 0.5362], ["S", "3a", 0, 0, 0.2329], ["S", "3a", 0, 0, 0.7519], ["S", "9b", 0.1537, 0.8463, 0.0807], ["S", "9b", 0.1816, 0.8184, 0.5836]], "relaxed_in": "r²SCAN", "starting_structure": "a calculated one from the Alexandria database"}, "values": {"plasma_frequency_eV": 1.56, "rms_fermi_velocity_1e5_m_per_s": 5.27, "resistivity_times_mean_free_path_1e-16_ohm_m2": 111, "lowest_plasma_frequency_eV": 1.5, "highest_plasma_frequency_eV": 1.59, "resistivity_times_mean_free_path_along_best_axis_1e-16_ohm_m2": 106, "resistivity_times_mean_free_path_along_worst_axis_1e-16_ohm_m2": 123, "spin_polarisation_of_current_percent": 45}, "ground_state": {"method": "r²SCAN", "program": "dft", "energy_above_hull_meV_per_atom": 64, "magnetic_order": "ferromagnetic"}, "notes_on_the_results": {"notes": ["The plasma frequency is 1.59 eV in the ab plane and 1.50 along c, with a root mean square of 1.56.", "The resistivity times λ is 106 × 10⁻¹⁶ Ω m² in the ab plane and 123 along c, with a harmonic mean of 111.", "The mean plasma frequency is 1.33 eV for the majority spin and 0.82 eV for the minority spin, which add in squares. In these sums the two spins have 0.06 and 0.01 states per eV and atom, with root-mean-square velocities of 4.94 and 6.59 × 10⁵ m/s. With one relaxation time, the current's spin polarisation is 45%, in favour of the majority spin.", "The remaining notes are on the crystal's structure and ground state.", "The crystal's relaxation moved far from the starting structure."]}, "run_times": {"this_property": ["r²SCAN single point with band energies, 3 runs (14 atoms, 7×7×7 k-mesh, spin-polarised): from 36 s (bands at 32 k-points) to 83 s (bands at 320 k-points) on 16 vCPUs, summing to 2.9 min.", "BoltzTraP2, band interpolation and Boltzmann transport, 2 runs (14 atoms, 7 bands): 3 s (32 irreducible k-points) and 3 s (85 irreducible k-points) on 4 vCPUs (Intel Xeon).", "Together these used 47 vCPU-minutes."]}}